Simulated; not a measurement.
{"material": "amorphous Si₅₇Hf₂₉Pb₁₄ oxide", "nominal_atomic_percent": {"Hf": 10.14, "O": 65.03, "Pb": 4.9, "Si": 19.93}, "how_its_cells_were_made": "The learned potential PET-MAD-S 1.6 cooled 6 melts of about 100 atoms (starting temperature 4300 to 4500 K) at 94 to 98 K/ps, with its pressure corrected to DFT's, to 45% of their starting temperature, and then to 300 K in a few ps. VASP, in r²SCAN+rVV10 without spin, then relaxed each glass's atoms and volume at 0 K. Springs kept the hot anions from pairing. So fast a quench leaves more disorder than a real glass has, and the composition may really crystallise or unmix.", "cell": "Number 2 of 6. One cell's values scatter about the glass's.", "atoms_in_the_cell": {"Hf": 10, "O": 65, "Pb": 5, "Si": 20}, "structure": {"method": "A learned potential's quench, last relaxed in r²SCAN+rVV10 by our DFT code.", "cubic_cell_side_angstrom": 11.459, "positions_angstrom": {"Hf": [[2.76, 5.78, 7.65], [8.03, 0.84, 7.79], [2.69, 4.9, 4.29], [7.04, 8.52, 0.62], [6.52, 11.02, 2.95], [1.88, 8.42, 5.6], [0.18, 4.05, 2.03], [5.55, 4.16, 3.03], [7.79, 9.04, 6.04], [3.9, 9.16, 0.41]], "O": [[5.14, 3.94, 1.11], [10.61, 10.83, 2.26], [7.24, 9.31, 10.28], [9.68, 9.32, 4.29], [4.83, 10.6, 10.49], [2.06, 9.61, 4.02], [4.31, 4.6, 7.65], [6.97, 9.99, 4.55], [1.24, 2.3, 2.25], [6.66, 5.81, 3.24], [5.82, 10.0, 1.32], [8.65, 10.43, 7.33], [5.58, 1.13, 3.99], [3.95, 7.1, 8.57], [10.51, 6.21, 9.39], [4.74, 2.29, 6.34], [4.56, 10.22, 3.49], [6.37, 11.43, 8.7], [0.24, 7.5, 4.81], [8.18, 9.52, 2.15], [3.25, 3.3, 10.68], [10.15, 0.96, 8.15], [8.92, 5.23, 7.6], [1.86, 5.03, 9.26], [2.23, 4.07, 6.2], [8.41, 6.98, 0.79], [8.96, 2.76, 6.83], [2.65, 0.63, 3.51], [9.15, 6.56, 3.41], [4.01, 5.75, 2.82], [2.9, 5.68, 0.19], [0.05, 2.58, 6.46], [7.82, 2.2, 9.34], [1.81, 8.0, 7.72], [10.39, 5.54, 1.33], [8.04, 0.84, 2.52], [10.63, 3.63, 8.71], [5.33, 7.68, 0.41], [3.96, 8.71, 5.74], [4.72, 11.25, 6.28], [8.4, 4.75, 5.07], [6.66, 3.98, 6.88], [0.19, 9.65, 6.15], [3.73, 1.72, 1.23], [3.74, 9.77, 8.07], [0.04, 5.24, 6.88], [8.01, 2.64, 0.51], [2.86, 10.44, 1.51], [2.65, 6.49, 5.53], [7.34, 7.22, 5.26], [3.47, 3.19, 3.35], [9.64, 8.11, 6.55], [0.58, 4.18, 4.33], [4.8, 4.55, 5.02], [7.3, 3.28, 2.93], [7.03, 1.06, 6.15], [1.64, 5.49, 2.5], [5.57, 2.15, 10.74], [10.45, 8.22, 1.95], [9.94, 2.79, 2.33], [2.71, 8.82, 10.27], [0.84, 4.05, 0.16], [7.29, 0.28, 11.1], [6.16, 9.08, 7.12], [2.97, 7.83, 1.74]], "Pb": [[4.1, 0.62, 8.88], [11.15, 0.93, 3.6], [10.57, 9.61, 8.21], [9.08, 5.15, 10.81], [5.1, 7.95, 3.83]], "Si": [[10.65, 8.56, 5.37], [5.52, 1.05, 5.59], [9.62, 6.84, 1.9], [9.75, 9.55, 2.61], [2.15, 4.53, 10.76], [7.21, 1.87, 10.78], [4.42, 2.82, 0.23], [0.63, 4.0, 5.95], [10.46, 5.21, 8.17], [8.34, 2.37, 2.12], [4.74, 9.69, 6.75], [8.2, 4.21, 6.58], [7.87, 6.07, 4.27], [3.02, 10.53, 3.11], [2.9, 6.25, 1.69], [5.1, 3.87, 6.48], [6.43, 10.69, 10.18], [2.8, 1.93, 2.55], [10.4, 2.43, 7.64], [3.04, 8.41, 8.76]]}}, "density": {"method": "The volume that VASP's r²SCAN+rVV10 gave after the learned potential's quench.", "known_error": "It was 4% from the measured density (root mean square) in 45 oxide glasses and dense films.", "g_per_cm3": 4.88}, "thermal_conductivity": {"method": "Calculated by the harmonic theory of Allen and Feldman, in r²SCAN+rVV10 without spin, by our plane-wave PAW DFT code. That relaxed the cell's atoms again at its volume, to 0.003 eV/Å, and found its force constants by perturbation theory, at 500 eV and Γ. They were interpolated to 4×4×4 wavevectors, with the long-ranged forces of the Born charges. A mode's diffusivity sums its couplings to the others by the heat flux, and we gave that sum's delta function a Gaussian's standard deviation of 1.3 meV, which is four spacings of the lower half of the modes. The modes have Bose–Einstein statistics, and the structure is frozen at every temperature. Anharmonicity, the long free paths of sound waves, any electrons' heat and a film's interfaces are left out.", "known_error": "It usually reads low, and it failed its check on films. For about 55 bulk oxide glasses at room temperature, it gave a median 0.8 of the measured value, and 0.65 to 1.1 for eight in ten. About a quarter of those were measured as diffusivities, which we multiplied by our own heat capacities. For 19 oxide and nitride films the median was 0.8 too, but that range was 0.5 to 1.6, and it predicted the changes between one laboratory's films no better than assuming none. In–Zn and In–Ga–Zn oxides read 0.45 to 0.75, and no oxide of Hf or Zr could be checked. Other temperatures are nearly unchecked, and the cold values can be much lower still, as Si₃N₄'s was at 100 K.", "at_300_k_w_per_m_k": 0.469, "along_x_y_and_z_at_300_k_w_per_m_k": [0.492, 0.478, 0.437], "by_temperature_w_per_m_k": {"100 K": 0.251, "150 K": 0.334, "200 K": 0.393, "250 K": 0.436, "300 K": 0.469, "400 K": 0.515, "500 K": 0.545, "600 K": 0.564}}, "dielectric_response": {"method": "Perturbation theory in r²SCAN+rVV10 by our DFT code, on a shifted 2×2×2 mesh, with the ions' part from the harmonic modes at Γ. One soft mode can dominate that part in a cell.", "known_error": "These weren't themselves checked against measurements. In 356 oxide cells both constants were a median 2% above those of a method in VASP, whose static constant erred by about 25% against measured oxides. That one was 1.6 to 1.8 times too high for five of nine films with much La or Zr, and only 0.4 to 0.6 of the four highest measured constants, those of Nb₂O₅, SrTa₂O₆, LaLuO₃ and a bismuth borate.", "electronic_dielectric_constant": 2.9, "static_dielectric_constant": 9.05, "mean_born_charges_e": {"Hf": 4.47, "O": -1.91, "Pb": 2.76, "Si": 3.28}}, "run_times": ["r²SCAN+rVV10 relaxation, perturbation theory with a field and Allen–Feldman sums in our DFT code (100 atoms): 717 s on 16 vCPUs (Intel Xeon)."]}